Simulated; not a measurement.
{"material": "Cu(001) on W₂C(101) (ζ-Fe₂N structure)", "family": "metal films on conducting carbides and nitrides", "design": {"metal": "Cu(001)", "substrate": "W2C(101)"}, "interface": "Cu(001) on W₂C(101) (ζ-Fe₂N structure)", "metal_structure": "fcc", "model": "A clean film on a clean face, at 0 K. It is strained to a common cell with at least six of its atoms to a layer, and never to a smaller one or a multiple of that, even where the two lattices match, so it usually meets the face at many different sites. The work of adhesion is the work to part them, or twice the metal's surface energy if that is less. The contact angle follows from it by the Young–Dupré equation.", "method": "r²SCAN+rVV10 with PAW at 450 eV, in the DFT code. The learned potential PET-MAD searched for the face's reconstruction and the film's placing, and DFT relaxed the lowest that it found, with the ceramic's lower half held and the film's outer layers rigid. There is no dipole correction. Each material's crystal and surface energy, and an insulator's band edges, were calculated once beforehand, and aren't among this design's timed runs.", "check_against_measurements": {"summary": "The work of adhesion was compared with published wetting, mostly read at second hand (Samsonov 1980, Xiao 1996, Nicholas 1998, Frage 2002, and others). Nearly all is of liquid drops, whose works were divided by 0.78, the median ratio of the liquids' measured tensions to the calculated surface energies. Only six pairs on these crystals were scored, too few for a verdict. Changes between Ag, Cu, Co and Ni on TiN were 0.89 J/m² off, against 1.68 for predicting none. The one change of substrate was 2.7 J/m² off, against a single doubtful angle for Co on ZrN, so the least change is supported only for a change of metal. On TiN and TiC, Ag, Cu, Co and Sn came out 0.5 to 1.2 J/m² too high. Pairs that reacted in the laboratory or were disputed were left out, though some are allowed here, such as Co on TiC. The angle was not scored, and the height is unchecked. Those six are all on the rock salt structure. Two that were found later, Cu on Mo₂C and Ag on Ti₂SnC, were missed by 0.1 and 0.2 J/m². The second was calculated to wet fully, so its value is just twice silver's surface energy. The other structures are unchecked, as are films of Sb, Bi and compounds.", "properties": {"work of adhesion": {"bar": "missed, with an error in a change of 1.30 J/m² where at most 0.45 was allowed, on 4 independent changes where 8 were needed", "least_change_taken_as_resolved": "1.5 J/m²"}}}, "known_limit": "The work to part is the strained film's, while the metal's surface energy is the unstrained one. The contact angle, the cap on the work of adhesion and any interface energy therefore mix the two, and may be biased where the strain changes the film's area by over 5%, as it does in this cell. The size of that bias wasn't calculated.", "caution": "Some of these results are doubtful; see the notes after them.", "work_of_adhesion_J_per_m2": 3.44, "work_to_part_J_per_m2": 3.44, "work_to_part_before_sides_relax_J_per_m2": 4.48, "work_to_part_by_PET_MAD_J_per_m2": 2.86, "given_back_as_sides_relax_J_per_m2": {"film": 0.72, "ceramic": 0.32}, "contact_angle_degrees": 45, "metal_surface_energy_J_per_m2": 2.02, "ceramic_surface_energy_mean_of_both_faces_J_per_m2": 3.32, "first_layer_above_highest_ceramic_atom_angstrom": 1.53, "first_layer_to_nearest_ceramic_atom": {"Cu–W": {"least_angstrom": 2.43, "mean_angstrom": 2.62, "film_atoms": 19, "film_atoms_near_the_least": 17, "near_means_within_angstrom": 0.35}, "Cu–C": {"least_angstrom": 1.98, "mean_angstrom": 2.62, "film_atoms": 19, "film_atoms_near_the_least": 9, "near_means_within_angstrom": 0.35}}, "in_the_top_angstrom_of_a_cell_of_the_bare_face": "2 C and 4 W", "area_angstrom2": 127.6, "film_principal_strains": [0.0408, 0.0176], "angle_as_laid_between_film_shortest_in_plane_bond_and_face_shortest_repeat_degrees": 8.2, "k_mesh": [3, 2, 1], "crystals": ["W₂C is indexed in Pbcn, with a = 4.710 Å, b = 6.064 Å, c = 5.195 Å, as DFT relaxed it. It started from the Materials Project's entry mp-2034, which PET-MAD relaxed first."], "structure_relaxed_by_PET_MAD": {"cell_angstrom": [[-7.013, 6.064, 0.0], [-7.013, -12.129, 0.0], [0.0, 0.0, 27.273]], "elements": ["W", "W", "W", "W", "W", "W", "C", "C", "C", "C", "C", "C", "W", "W", "W", "W", "W", "W", "W", "W", "W", "W", "W", "W", "C", "C", "C", "C", "C", "C", "W", "W", "W", "W", "W", "W", "W", "W", "W", "W", "W", "W", "C", "C", "C", "C", "C", "C", "W", "W", "W", "W", "W", "W", "W", "W", "W", "W", "W", "W", "C", "C", "C", "C", "C", "C", "W", "W", "W", "W", "W", "W", "W", "W", "W", "W", "W", "W", "C", "C", "C", "C", "C", "C", "W", "W", "W", "W", "W", "W", "W", "W", "W", "W", "W", "W", "C", "C", "C", "C", "C", "C", "W", "W", "W", "W", "W", "W", "Cu", "Cu", "Cu", "Cu", "Cu", "Cu", "Cu", "Cu", "Cu", "Cu", "Cu", "Cu", "Cu", "Cu", "Cu", "Cu", "Cu", "Cu", "Cu", "Cu", "Cu", "Cu", "Cu", "Cu", "Cu", "Cu", "Cu", "Cu", "Cu", "Cu", "Cu", "Cu", "Cu", "Cu", "Cu", "Cu", "Cu", "Cu", "Cu", "Cu", "Cu", "Cu", "Cu", "Cu", "Cu", "Cu", "Cu", "Cu", "Cu", "Cu", "Cu", "Cu", "Cu", "Cu", "Cu", "Cu", "Cu", "Cu", "Cu", "Cu", "Cu", "Cu", "Cu", "Cu", "Cu", "Cu", "Cu", "Cu", "Cu", "Cu", "Cu", "Cu", "Cu", "Cu", "Cu", "Cu"], "positions_angstrom": [[-6.372, -9.861, 5.741], [-6.372, 2.267, 5.741], [-6.372, -3.797, 5.741], [-6.339, -6.83, 5.764], [-6.339, 5.299, 5.764], [-6.339, -0.765, 5.764], [-8.369, -0.767, 5.712], [-8.369, -6.831, 5.712], [-1.356, -0.767, 5.712], [-4.879, -8.351, 5.5], [-4.879, 3.778, 5.5], [-4.879, -2.286, 5.5], [-10.357, -0.906, 6.175], [-10.357, -6.97, 6.175], [-3.344, -0.906, 6.175], [-10.374, -3.673, 6.168], [-3.362, 2.391, 6.168], [-3.362, -3.673, 6.168], [-8.213, -2.298, 7.194], [-8.213, -8.362, 7.194], [-8.213, 3.766, 7.194], [-8.21, -5.322, 7.227], [-1.197, 0.742, 7.227], [-8.21, 0.742, 7.227], [-10.305, -5.315, 7.456], [-3.292, 0.749, 7.456], [-3.292, -5.315, 7.456], [-8.389, -9.886, 5.686], [-8.389, 2.243, 5.686], [-8.389, -3.821, 5.686], [-12.389, -5.303, 7.699], [-5.376, 0.762, 7.699], [-5.376, -5.303, 7.699], [-5.358, -8.379, 7.8], [-5.358, 3.75, 7.8], [-5.358, -2.315, 7.8], [-10.128, -3.803, 8.934], [-3.115, 2.262, 8.934], [-3.115, -3.803, 8.934], [-10.125, -0.756, 8.939], [-10.125, -6.82, 8.939], [-3.112, -0.756, 8.939], [-8.67, -2.296, 9.224], [-8.67, -8.361, 9.224], [-1.658, -2.296, 9.224], [-5.175, -6.798, 9.216], [-12.188, -6.798, 9.216], [-5.175, -0.734, 9.216], [-7.24, -0.745, 9.477], [-7.24, -6.809, 9.477], [-7.24, 5.319, 9.477], [-7.198, -3.777, 9.523], [-7.198, -9.842, 9.523], [-7.198, 2.287, 9.523], [-5.044, -8.374, 10.64], [-5.061, 3.768, 10.66], [-5.063, -2.287, 10.711], [-12.008, -5.336, 10.721], [-5.007, 0.722, 10.741], [-4.993, -5.32, 10.719], [-7.094, -5.327, 10.956], [-7.106, -11.392, 10.934], [-7.104, 0.739, 10.968], [-10.594, -3.788, 10.999], [-3.611, 2.294, 11.011], [-3.607, -3.764, 11.039], [-9.18, -5.332, 11.261], [-2.194, 0.759, 11.253], [-9.194, 0.76, 11.268], [-9.142, -2.286, 11.269], [-9.134, -8.362, 11.288], [-2.14, -2.278, 11.281], [-6.994, -9.868, 12.372], [-7.02, 2.311, 12.391], [-6.933, -3.81, 12.43], [-6.928, -6.839, 12.439], [-6.96, 5.334, 12.437], [-6.942, -0.72, 12.513], [-9.011, -0.749, 12.764], [-9.013, -6.837, 12.76], [-2.045, -0.728, 12.735], [-5.505, -8.399, 12.686], [-5.538, 3.793, 12.702], [-5.527, -2.28, 12.838], [-4.086, -6.834, 12.872], [-11.107, -6.807, 12.969], [-4.134, -0.716, 12.987], [-11.035, -3.822, 13.058], [-4.039, 2.352, 13.092], [-4.046, -3.774, 13.141], [-8.81, -2.464, 13.987], [-8.827, -8.444, 14.115], [-1.892, -2.327, 14.071], [-8.895, -5.282, 14.164], [-1.943, 0.827, 14.139], [-8.933, 0.861, 14.153], [-7.351, -3.901, 14.633], [-7.435, -9.959, 14.551], [-7.493, 2.29, 14.681], [-10.907, -5.36, 14.604], [-3.941, 0.821, 14.572], [-3.973, -5.376, 14.54], [-12.958, -5.412, 14.64], [-5.968, 0.837, 14.562], [-5.995, -5.552, 14.582], [-6.024, -8.477, 14.674], [-6.13, 3.884, 14.67], [-6.174, -2.21, 14.832], [-7.817, -7.12, 16.216], [-10.523, -7.021, 15.817], [-7.495, -4.611, 16.518], [-10.564, -3.625, 15.737], [-12.585, -4.264, 16.899], [-3.965, -3.052, 15.952], [-8.547, -2.065, 16.459], [-10.578, -1.083, 15.44], [-5.237, -7.826, 16.936], [-3.908, -0.594, 15.956], [-6.707, -0.227, 16.647], [-9.097, 0.406, 16.751], [-4.657, -5.292, 16.73], [-8.08, -10.023, 16.443], [-3.71, 2.466, 15.94], [-6.148, 2.461, 16.746], [-8.58, 2.866, 16.508], [-5.823, 5.256, 16.798], [-1.232, -0.639, 16.235], [-6.83, -8.882, 18.293], [-9.275, -8.51, 17.973], [-6.381, -6.256, 18.224], [-8.866, -6.017, 18.159], [-11.299, -5.795, 18.279], [-3.235, -4.052, 18.257], [-5.85, -3.768, 18.178], [-8.432, -3.525, 18.375], [-10.868, -3.24, 18.258], [-2.808, -1.575, 18.067], [-5.263, -1.436, 18.074], [-8.013, -1.013, 18.467], [-10.575, -0.704, 18.326], [-0.083, 0.6, 18.286], [-2.547, 0.958, 18.072], [-4.99, 1.057, 18.188], [-7.658, 1.516, 18.36], [-4.657, 3.71, 18.201], [-7.336, 4.088, 18.288], [-7.686, -7.524, 19.993], [-10.27, -7.205, 19.993], [-7.317, -4.971, 19.993], [-9.901, -4.652, 19.993], [-12.484, -4.332, 19.993], [-4.365, -2.736, 19.993], [-6.948, -2.417, 19.993], [-9.532, -2.098, 19.993], [-5.103, -7.843, 19.993], [-3.996, -0.183, 19.993], [-6.579, 0.136, 19.993], [-9.163, 0.455, 19.993], [-4.734, -5.29, 19.993], [-8.056, -10.078, 19.993], [-3.626, 2.37, 19.993], [-6.21, 2.69, 19.993], [-8.794, 3.009, 19.993], [-5.841, 5.243, 19.993], [-1.412, -0.502, 19.993], [-6.579, -8.96, 21.773], [-9.163, -8.641, 21.773], [-6.21, -6.407, 21.773], [-8.794, -6.088, 21.773], [-11.377, -5.769, 21.773], [-3.257, -4.173, 21.773], [-5.841, -3.854, 21.773], [-8.425, -3.534, 21.773], [-11.008, -3.215, 21.773], [-2.888, -1.619, 21.773], [-5.472, -1.3, 21.773], [-8.056, -0.981, 21.773], [-10.639, -0.662, 21.773], [0.064, 0.615, 21.773], [-2.519, 0.934, 21.773], [-5.103, 1.253, 21.773], [-7.686, 1.572, 21.773], [-4.734, 3.807, 21.773], [-7.317, 4.126, 21.773]]}, "structure_relaxed_by_DFT": {"cell_angstrom": [[-7.013, 6.064, 0.0], [-7.013, -12.129, 0.0], [0.0, 0.0, 27.273]], "elements": ["W", "W", "W", "W", "W", "W", "C", "C", "C", "C", "C", "C", "W", "W", "W", "W", "W", "W", "W", "W", "W", "W", "W", "W", "C", "C", "C", "C", "C", "C", "W", "W", "W", "W", "W", "W", "W", "W", "W", "W", "W", "W", "C", "C", "C", "C", "C", "C", "W", "W", "W", "W", "W", "W", "W", "W", "W", "W", "W", "W", "C", "C", "C", "C", "C", "C", "W", "W", "W", "W", "W", "W", "W", "W", "W", "W", "W", "W", "C", "C", "C", "C", "C", "C", "W", "W", "W", "W", "W", "W", "W", "W", "W", "W", "W", "W", "C", "C", "C", "C", "C", "C", "W", "W", "W", "W", "W", "W", "Cu", "Cu", "Cu", "Cu", "Cu", "Cu", "Cu", "Cu", "Cu", "Cu", "Cu", "Cu", "Cu", "Cu", "Cu", "Cu", "Cu", "Cu", "Cu", "Cu", "Cu", "Cu", "Cu", "Cu", "Cu", "Cu", "Cu", "Cu", "Cu", "Cu", "Cu", "Cu", "Cu", "Cu", "Cu", "Cu", "Cu", "Cu", "Cu", "Cu", "Cu", "Cu", "Cu", "Cu", "Cu", "Cu", "Cu", "Cu", "Cu", "Cu", "Cu", "Cu", "Cu", "Cu", "Cu", "Cu", "Cu", "Cu", "Cu", "Cu", "Cu", "Cu", "Cu", "Cu", "Cu", "Cu", "Cu", "Cu", "Cu", "Cu", "Cu", "Cu", "Cu", "Cu", "Cu", "Cu"], "positions_angstrom": [[-6.372, -9.861, 5.741], [-6.372, 2.267, 5.741], [-6.372, -3.797, 5.741], [-6.339, -6.83, 5.764], [-6.339, 5.299, 5.764], [-6.339, -0.765, 5.764], [-8.369, -0.767, 5.712], [-8.369, -6.831, 5.712], [-1.356, -0.767, 5.712], [-4.879, -8.351, 5.5], [-4.879, 3.778, 5.5], [-4.879, -2.286, 5.5], [-10.357, -0.906, 6.175], [-10.357, -6.97, 6.175], [-3.344, -0.906, 6.175], [-10.374, -3.673, 6.168], [-3.362, 2.391, 6.168], [-3.362, -3.673, 6.168], [-8.213, -2.298, 7.194], [-8.213, -8.362, 7.194], [-8.213, 3.766, 7.194], [-8.21, -5.322, 7.227], [-1.197, 0.742, 7.227], [-8.21, 0.742, 7.227], [-10.305, -5.315, 7.456], [-3.292, 0.749, 7.456], [-3.292, -5.315, 7.456], [-8.389, -9.886, 5.686], [-8.389, 2.243, 5.686], [-8.389, -3.821, 5.686], [-12.389, -5.303, 7.699], [-5.376, 0.762, 7.699], [-5.376, -5.303, 7.699], [-5.358, -8.379, 7.8], [-5.358, 3.75, 7.8], [-5.358, -2.315, 7.8], [-10.128, -3.803, 8.934], [-3.115, 2.262, 8.934], [-3.115, -3.803, 8.934], [-10.125, -0.756, 8.939], [-10.125, -6.82, 8.939], [-3.112, -0.756, 8.939], [-8.67, -2.296, 9.224], [-8.67, -8.361, 9.224], [-1.658, -2.296, 9.224], [-5.175, -6.798, 9.216], [-12.188, -6.798, 9.216], [-5.175, -0.734, 9.216], [-7.24, -0.745, 9.477], [-7.24, -6.809, 9.477], [-7.24, 5.319, 9.477], [-7.198, -3.777, 9.523], [-7.198, -9.842, 9.523], [-7.198, 2.287, 9.523], [-5.032, -8.375, 10.643], [-5.042, 3.763, 10.65], [-5.052, -2.287, 10.7], [-12.006, -5.344, 10.729], [-4.998, 0.721, 10.74], [-4.998, -5.319, 10.722], [-7.09, -5.325, 10.953], [-7.096, -11.39, 10.935], [-7.092, 0.747, 10.957], [-10.589, -3.789, 11.007], [-3.596, 2.292, 11.024], [-3.6, -3.77, 11.042], [-9.165, -5.318, 11.251], [-2.179, 0.758, 11.23], [-9.181, 0.756, 11.235], [-9.157, -2.266, 11.26], [-9.144, -8.342, 11.282], [-2.152, -2.263, 11.279], [-7.021, -9.836, 12.346], [-7.039, 2.332, 12.368], [-6.96, -3.787, 12.418], [-6.948, -6.816, 12.444], [-6.978, 5.353, 12.445], [-6.95, -0.703, 12.491], [-9.017, -0.711, 12.737], [-9.028, -6.804, 12.743], [-2.049, -0.702, 12.713], [-5.53, -8.37, 12.66], [-5.561, 3.808, 12.656], [-5.544, -2.265, 12.792], [-4.096, -6.793, 12.87], [-11.124, -6.769, 12.954], [-4.132, -0.694, 12.979], [-11.053, -3.77, 13.05], [-4.048, 2.399, 13.088], [-4.049, -3.738, 13.123], [-8.858, -2.432, 13.945], [-8.845, -8.422, 14.096], [-1.91, -2.306, 14.051], [-8.906, -5.28, 14.159], [-1.94, 0.833, 14.119], [-8.939, 0.862, 14.142], [-7.38, -3.846, 14.602], [-7.423, -9.937, 14.5], [-7.483, 2.311, 14.59], [-10.897, -5.363, 14.6], [-3.934, 0.814, 14.534], [-3.954, -5.379, 14.529], [-12.942, -5.4, 14.582], [-5.958, 0.844, 14.523], [-5.972, -5.447, 14.527], [-6.016, -8.49, 14.64], [-6.066, 3.819, 14.637], [-6.115, -2.245, 14.783], [-7.773, -7.068, 16.12], [-10.449, -7.047, 15.849], [-7.46, -4.597, 16.466], [-10.544, -3.606, 15.715], [-12.566, -4.281, 16.839], [-3.914, -2.992, 15.955], [-8.486, -2.084, 16.382], [-10.555, -1.107, 15.437], [-5.232, -7.846, 16.891], [-3.89, -0.517, 15.996], [-6.661, -0.237, 16.588], [-9.049, 0.395, 16.672], [-4.633, -5.299, 16.663], [-8.036, -10.024, 16.381], [-3.642, 2.431, 15.926], [-6.103, 2.468, 16.735], [-8.525, 2.834, 16.429], [-5.804, 5.255, 16.702], [-1.206, -0.665, 16.153], [-6.795, -8.912, 18.229], [-9.23, -8.52, 17.91], [-6.363, -6.267, 18.143], [-8.856, -6.022, 18.074], [-11.286, -5.808, 18.205], [-3.195, -4.093, 18.184], [-5.823, -3.789, 18.104], [-8.425, -3.534, 18.296], [-10.867, -3.245, 18.206], [-2.79, -1.616, 18.008], [-5.258, -1.462, 18.011], [-7.996, -1.032, 18.381], [-10.545, -0.71, 18.236], [-0.058, 0.577, 18.207], [-2.518, 0.939, 17.985], [-4.965, 1.033, 18.115], [-7.635, 1.496, 18.286], [-4.617, 3.737, 18.132], [-7.315, 4.084, 18.205], [-7.666, -7.542, 19.89], [-10.25, -7.223, 19.89], [-7.297, -4.989, 19.89], [-9.881, -4.67, 19.89], [-12.465, -4.351, 19.89], [-4.345, -2.755, 19.89], [-6.928, -2.436, 19.89], [-9.512, -2.116, 19.89], [-5.083, -7.862, 19.89], [-3.976, -0.201, 19.89], [-6.559, 0.118, 19.89], [-9.143, 0.437, 19.89], [-4.714, -5.308, 19.89], [-8.036, -10.096, 19.89], [-3.607, 2.352, 19.89], [-6.19, 2.671, 19.89], [-8.774, 2.99, 19.89], [-5.821, 5.225, 19.89], [-1.392, -0.52, 19.89], [-6.559, -8.979, 21.671], [-9.143, -8.66, 21.671], [-6.19, -6.425, 21.671], [-8.774, -6.106, 21.671], [-11.357, -5.787, 21.671], [-3.238, -4.191, 21.671], [-5.821, -3.872, 21.671], [-8.405, -3.553, 21.671], [-10.988, -3.234, 21.671], [-2.868, -1.638, 21.671], [-5.452, -1.318, 21.671], [-8.036, -0.999, 21.671], [-10.619, -0.68, 21.671], [0.084, 0.597, 21.671], [-2.499, 0.916, 21.671], [-5.083, 1.235, 21.671], [-7.666, 1.554, 21.671], [-4.714, 3.788, 21.671], [-7.297, 4.108, 21.671]]}, "notes_on_the_results": {"warnings": ["The first layer's atoms have moved sideways against one another by 0.6 Å in rms, so that layer has turned or rearranged under the rest of the film, and the results are for that structure. In PET-MAD this placing takes 2.86 J/m² to part, against a median of 2.79 for all 16."]}, "run_times": ["search of a film's placings with PET-MAD (184 atoms): 365 s on 16 vCPUs (AMD EPYC).", "r²SCAN+rVV10 relaxation of a slab, 6 runs (76 to 184 atoms): 85 to 1,618 s each on 16 vCPUs (AMD EPYC, Intel Xeon)."]}